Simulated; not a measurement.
{"formula": "Ba2MnZrSe5", "space_group": "Cmc2_1", "property": "spontaneous polarisation and its reversal", "method": {"name": "r²SCAN+rVV10, with a search for a non-polar structure from which the Berry phase could be followed, at 0 K", "program": "The DFT code, with our own scripts for that search", "known_error": "The error of these figures isn't known, since our tests against measurement counted no such run."}, "notes": ["The search went on to far references, which take a large shear, or a shift of over 1.2 Å for some atom or 0.56 Å as a root mean square.", "Of four far references that were found, DFT was given only the two that a learned potential, PET-OMat, chose after relaxing each itself. No value here is the potential's.", "References were sought only in the cell of the crystal's magnetic order. An antipolar order that needs a larger cell wasn't tried, and could lie far lower, even below the crystal.", "The remaining notes are on the crystal's structure and ground state.", "Without a U, the gap in r²SCAN+rVV10 of a compound with moments on an open d shell can be several times too narrow.", "r²SCAN+rVV10 can choose the wrong magnetic order, or give one to a crystal that really has none."], "caution": "Some of these results are doubtful; see the notes after them.", "values": {"spontaneous_polarisation_μC_per_cm2": null, "switching_barrier_upper_bound_meV_per_atom": null, "polar_well_depth_upper_bound_meV_per_atom": null, "ideal_switching_field_upper_bound_MV_per_cm": null}, "structure": {"cell": {"a": 4.17, "b": 18.48, "c": 13.121}, "sites": [["Ba", "4a", 0, 0.1116, 0], ["Ba", "4a", 0, 0.127, 0.374], ["Mn", "4a", 0, 0.4389, 0.2429], ["Zr", "4a", 0, 0.2073, 0.6682], ["Se", "4a", 0, 0.0603, 0.6372], ["Se", "4a", 0, 0.2873, 0.0334], ["Se", "4a", 0, 0.3059, 0.3102], ["Se", "4a", 0, 0.3483, 0.6835], ["Se", "4a", 0, 0.5007, 0.4077]], "relaxed_in": "r²SCAN+rVV10", "starting_structure": "a calculated one from the Alexandria database"}, "ground_state": {"method": "r²SCAN+rVV10", "program": "dft", "energy_above_hull_meV_per_atom": 27, "magnetic_order": "antiferromagnetic"}, "notes_on_the_results": {"notes": ["No polarisation or barrier is given. The reference is a non-polar structure halfway to the reversed crystal, but it came out with no gap, or one under 0.15 eV, which in a magnet may be a failing of the calculation. Each atom is taken straight to a nearby place of its kind in the reversed copy, so routes on which a group turns far, and most on which layers slide, aren't tried.", "Relaxed with its symmetry held, the reference has space group Cmcm, and came out 128 meV per atom above the crystal.", "With its own axes and origin, it has a = 4.436 Å, b = 18.31 Å and c = 12.381 Å, with Ba at 8f (0, 0.3877, 0.0576), Mn at 4c (0, 0.0921, 0.25), Zr at 4c (0, 0.7136, 0.25), Se at 4a (0, 0, 0), Se at 4c (0, 0.5502, 0.25), Se at 4c (0, 0.8513, 0.25) and Se at 8f (0, 0.2026, 0.1103).", "This reference did relax, but we give no depth for the polar well where a calculation on its route failed or is in doubt.", "A far one, in space group P-1, lies 205 meV per atom above the crystal. It gives no polarisation, since it came out with no gap, or one under 0.15 eV, which in a magnet may be a failing of the calculation.", "A far one, in space group Pmma, lies 245 meV per atom above the crystal. It gives no polarisation, since it came out with no gap, or one under 0.15 eV, which in a magnet may be a failing of the calculation."]}, "run_times": {"this_property": ["r²SCAN+rVV10 relaxation, 7 runs (36 atoms, spin-polarised): from 83 s (24 k-points, 8 steps) to 6.5 min (24 k-points, 23 steps) on 16 vCPUs (AMD EPYC), summing to 21 min.", "r²SCAN+rVV10 single point, 2 runs (36 atoms, spin-polarised): 87 s (100 k-points) and 3.8 min (120 k-points) on 16 vCPUs.", "r²SCAN+rVV10 single point with band energies, 3 runs (36 atoms, 100 k-points, spin-polarised): from 80 s (bands at 10 k-points) to 3.7 min (bands at 96 k-points) on 16 vCPUs (AMD EPYC), summing to 7.2 min.", "The learned potential PET-OMat, screening of polarisation-switching paths (36 atoms, 4 paths): 28 s on 4 vCPUs (Intel Xeon).", "Together these used 9.0 vCPU-hours."]}}